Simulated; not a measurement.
{"material": "amorphous Al₂O₃", "defect": "Ag in place of Al", "method": "These results are calculated by density functional theory, in the hybrid HSE06 unless a key names another functional. The film is modelled by 6 periodic cells, with no surface, which were chosen from 8 for a low energy and a wide gap. First the learned potential PET-MAD-S 1.6 quenched them from the melt at about 60 K/ps, with springs to keep hot anions from pairing. r²SCAN then aged each by keeping whichever of over 100 local disturbances lowered it, and r²SCAN+rVV10 relaxed it to zero stress. Plain r²SCAN then relaxed its atoms once more. Each site is a random Al atom of a cell. The film only relaxes about the defect, and isn't melted or annealed with it, so an impurity that was there during growth may be bonded otherwise. Our plane-wave PAW DFT code relaxed each charge at fixed volume and spin, first in r²SCAN (500 eV) from distorted starts and from the neighbouring charges' structures, and then in HSE06 (450 eV) from the best of those, at the k-point (¼, ¼, ¼), with Γ too for the band edges. Spin–orbit coupling and zero-point motion are left out. Charged cells have Kumagai and Oba's correction, and vertical levels that of Gake et al., both in our own code, with the film's dielectric constants from perturbation theory in r²SCAN, at Γ in one to three of its cells.", "known_error": "In our tests, mostly on vacancies, H and main-group guests in oxides and nitrides, a site's thermodynamic level in HSE06 moved by 0.05 eV in VASP at the same structures (root mean square), by 0.2 in a cell four times as large, and by 0.2 with 60% more starts, which moved a mean of six sites by 0.1. Most hardly moved, and a few by 1 eV or more. Those starts moved HSE06's vertical levels by 0.4 eV, and formation energies in both HSE06 and r²SCAN by 0.2, apart from two sites in Si₃N₄. Where we compared them, HSE06's gaps of such cells lay from about 1.5 eV under measured ones (SiO₂ and AlN) to about 1 over (Nb₂O₅), so whether a level near an edge is in a real film's gap isn't settled.", "check_against_measurements": "In HSE06, eleven vertical levels in amorphous oxides were 0.9 eV from measured absorption, photoemission and detrapping energies (root mean square), which misses our bar of 0.6, though an absorption also has the attraction that these leave out. The error in a change was 1.2 eV, against 2.1 for predicting none. HSE06's thermodynamic levels in two silicate glasses failed against redox potentials in melts: under 80% of pairs were in order, and changes were worse than predicting none. A melt compensates each charge and these cells don't, and the errors follow the defect's charge, by about 1 eV for each unit.", "definitions": "A level is the Fermi level at which two relaxed charges are equal in energy, whatever barrier lies between them. A vertical level keeps the atoms of its first charge, and has no attraction between electron and hole. Each method's edges are its own highest filled and lowest empty levels of the same cell with nothing added. They can be tail states, and they and the film's own traps can lie on the miscoordinated atoms that a fast quench leaves. U is the level at which a charge gains an electron less that at which it loses one. It is given only at sites where every carrier is on or beside the defect, and the spin on the Ag changes in both steps with no bond between anions made or broken, so its mean needn't be the difference of the mean levels. A carrier counts as spread if under about half of it lies in a sphere of 15 atoms' volume. So small a cell can't hold a shallow, hydrogen-like state. A state with no unpaired electron is spin-restricted. Each method has its own state of each charge, which is the lowest that it found, except that one with a spread carrier has to be 0.7 eV lower to count, and one with a carrier trapped elsewhere 0.5 eV. Charges that weren't tried can be lower, as the film itself can trap further carriers. A bond is any contact within 0.45 Å of the covalent radii's sum that no third atom bridges at over 80°. Formation energies have the Fermi level at the method's own valence edge, and exchange atoms with fcc Ag and fcc Al. They leave out what the glass itself gained, where undoing the defect shows a gain. If the Ag held all the change, its formal valence would be the charge plus 3. An atom's spin or share is that in its Voronoi cell.", "charges_tried": ["+1", "0", "−1", "−2"], "site": "4 of 6", "place_angstrom": [0.58, 5.84, 0.12], "bonds_of_the_Al_that_was_there_in_r2scan": "O at 1.76, O at 1.78, O at 1.80, O at 1.91, O at 2.10 Å", "the_host_cells_atoms_by_number_of_bonds_in_r2scan": {"Al": {"4": 21, "5": 19, "6": 4}, "O": {"2": 3, "3": 55, "4": 8}}, "structure_before_relaxing_made_from_the_r2scan_host": {"lattice_angstrom": [[10.424, -0.027, -0.093], [-0.027, 10.313, 0.183], [-0.093, 0.183, 10.787]], "positions_angstrom": {"Al1": [9.85, 7.89, 7.23], "Al2": [8.38, 10.27, 3.46], "Al3": [8.18, 6.14, 5.24], "Al4": [0.93, 5.05, 7.98], "Al5": [5.69, 5.9, 3.45], "Al6": [1.79, 2.8, 6.66], "Al7": [2.08, 7.62, 9.2], "Al8": [0.08, 8.21, 1.06], "Al9": [9.79, 3.28, 1.02], "Al10": [8.71, 2.98, 4.95], "Al11": [10.12, 2.55, 9.22], "Al12": [8.47, 6.77, 2.45], "Al13": [10.08, 0.54, 0.66], "Al14": [3.24, 4.98, 10.33], "Al15": [7.33, 9.26, 1.21], "Al16": [2.07, 2.69, 1.3], "Al17": [3.7, 8.1, 3.71], "Al18": [0.57, 10.31, 8.27], "Al19": [4.55, 8.71, 7.82], "Al20": [1.11, 3.77, 4.0], "Al21": [7.0, 4.53, 1.14], "Al22": [7.27, 2.22, 7.83], "Al23": [0.56, 6.94, 4.16], "Al24": [3.09, 0.66, 7.78], "Al25": [1.94, 8.87, 6.0], "Al26": [5.42, 0.74, 9.89], "Al27": [2.8, 9.81, 0.2], "Al28": [8.32, 0.25, 6.35], "Al29": [4.83, 7.76, 10.85], "Al30": [5.78, 5.76, 9.36], "Al31": [1.36, 9.85, 2.83], "Al32": [8.49, 5.01, 8.98], "Al33": [4.83, 2.98, 2.82], "Al34": [5.96, 4.3, 5.68], "Al35": [7.58, 2.14, 2.01], "Al36": [8.29, 9.9, 9.42], "Al37": [4.92, 10.07, 2.38], "Al38": [6.44, 8.54, 5.09], "Al39": [7.16, 7.53, 7.83], "Al40": [3.32, 6.19, 6.44], "Al41": [2.79, 5.4, 2.52], "Al42": [4.75, 3.17, 8.2], "Al43": [2.83, 1.24, 3.98], "O44": [5.56, 4.17, 3.92], "O45": [1.97, 10.01, 4.57], "O46": [4.52, 1.31, 3.33], "O47": [7.72, 4.46, 5.35], "O48": [6.88, 5.97, 2.14], "O49": [10.33, 3.52, 5.09], "O50": [4.58, 10.24, 8.76], "O51": [5.96, 8.41, 6.79], "O52": [3.22, 9.2, 2.4], "O53": [8.24, 1.85, 3.64], "O54": [3.39, 2.39, 7.51], "O55": [9.81, 0.73, 9.14], "O56": [4.82, 5.53, 5.99], "O57": [9.09, 9.28, 0.43], "O58": [5.7, 8.5, 1.32], "O59": [8.51, 8.28, 8.72], "O60": [3.24, 8.37, 10.4], "O61": [0.69, 3.5, 2.28], "O62": [7.19, 5.14, 10.3], "O63": [3.4, 7.29, 7.88], "O64": [0.7, 7.7, 10.39], "O65": [2.95, 3.34, 10.73], "O66": [8.33, 1.98, 6.3], "O67": [3.35, 9.64, 6.79], "O68": [8.52, 3.22, 8.68], "O69": [0.81, 8.07, 2.81], "O70": [9.85, 5.92, 7.98], "O71": [3.28, 3.71, 2.51], "O72": [7.43, 0.41, 7.87], "O73": [9.67, 6.57, 1.18], "O74": [8.33, 7.39, 6.39], "O75": [7.07, 5.76, 8.03], "O76": [0.75, 3.31, 8.11], "O77": [4.43, 4.73, 8.86], "O78": [4.77, 5.8, 0.14], "O79": [2.07, 4.93, 6.65], "O80": [6.86, 10.19, 10.44], "O81": [9.73, 9.74, 6.96], "O82": [2.08, 0.24, 9.22], "O83": [9.32, 6.28, 3.92], "O84": [8.41, 3.87, 1.92], "O85": [2.13, 5.55, 0.95], "O86": [8.74, 1.76, 0.73], "O87": [8.11, 8.49, 2.66], "O88": [1.13, 9.77, 0.95], "O89": [5.97, 3.09, 6.9], "O90": [7.7, 9.79, 5.05], "O91": [1.84, 5.76, 9.33], "O92": [1.09, 8.53, 7.98], "O93": [2.3, 2.68, 4.87], "O94": [6.9, 0.36, 2.12], "O95": [0.58, 2.12, 0.19], "O96": [2.08, 1.26, 2.37], "O97": [9.89, 4.59, 10.34], "O98": [0.5, 7.74, 5.73], "O99": [5.18, 9.02, 3.98], "O100": [2.96, 7.53, 5.2], "O101": [1.43, 1.04, 6.93], "O102": [5.89, 2.27, 9.2], "O103": [5.72, 7.63, 9.23], "O104": [1.58, 5.5, 3.81], "O105": [10.02, 0.15, 2.51], "O106": [4.37, 0.39, 0.47], "O107": [6.69, 6.85, 4.54], "O108": [6.06, 3.04, 1.57], "O109": [4.11, 6.49, 2.99], "Ag110": [0.58, 5.84, 0.12]}}, "gap_in_hse06_ev": 5.44, "gap_in_r2scan_ev": 4.34, "levels": [{"charges": "+1/0", "above_valence_edge_in_hse06_ev": 0.68, "below_conduction_edge_in_hse06_ev": 4.76, "above_valence_edge_in_r2scan_ev": -0.11, "notes_on_hse06": ["Here a carrier lies mainly on the film's atoms beyond the defect's first neighbours at charge +1, in a trap that the film has anyway or that the defect made."]}, {"charges": "0/−1", "above_valence_edge_in_hse06_ev": 1.5, "below_conduction_edge_in_hse06_ev": 3.93, "above_valence_edge_in_r2scan_ev": 0.88}, {"charges": "−1/−2", "above_valence_edge_in_hse06_ev": 2.43, "below_conduction_edge_in_hse06_ev": 3.0, "above_valence_edge_in_r2scan_ev": 1.78}], "vertical_levels": [{"from_charge": "0", "to_charge": "−1", "above_valence_edge_in_hse06_ev": 2.96, "below_conduction_edge_in_hse06_ev": 2.48}, {"from_charge": "−1", "to_charge": "0", "above_valence_edge_in_hse06_ev": 0.18, "below_conduction_edge_in_hse06_ev": 5.26}, {"from_charge": "−1", "to_charge": "−2", "above_valence_edge_in_hse06_ev": 4.19, "below_conduction_edge_in_hse06_ev": 1.25}, {"from_charge": "−2", "to_charge": "−1", "above_valence_edge_in_hse06_ev": 1.0, "below_conduction_edge_in_hse06_ev": 4.44}], "u_by_charge_in_hse06_ev": {"−1": 0.93}, "states_in_hse06": [{"charge": "+1", "unpaired_electrons": 1, "carriers": "some trapped elsewhere in the film", "lowest_of_the_charges_tried_at_fermi_levels": "below 0.68 eV", "formation_energy_in_r2scan_ev": 9.15, "correction_included_in_hse06_ev": 0.39, "bonds_of_the_added_Ag": "O at 1.87, O at 1.97, O at 2.04, O at 2.14, O at 2.41 Å", "atoms_with_most_spin": [{"atom": "O65", "spin": 0.59, "from_the_added_atom_angstrom": 3.7, "bonds": "Al at 1.75, Al at 1.79 Å"}, {"atom": "O85", "spin": 0.41, "from_the_added_atom_angstrom": 2.4, "bonds": "Al at 1.73, Al at 1.82, Ag at 2.41 Å"}], "other_minima": [{"uncorrected_energy_over_this_in_hse06_ev": 0.43, "unpaired_electrons": 1}, {"uncorrected_energy_over_this_in_hse06_ev": 0.74, "unpaired_electrons": 3}, {"uncorrected_energy_over_this_in_hse06_ev": 0.79, "unpaired_electrons": 1, "carriers": "on or beside the defect"}, {"uncorrected_energy_over_this_in_hse06_ev": 0.93, "unpaired_electrons": 3}, {"uncorrected_energy_over_this_in_hse06_ev": 1.03, "unpaired_electrons": 3}], "unpaired_electrons_tried_in_either_method": [1, 3], "starts": {"HSE06": 6, "r²SCAN": 21}, "largest_force_ev_per_angstrom": 0.033, "relaxed_positions_of_atoms_that_moved_over_0.15_angstrom": {"Al8": [0.02, 8.25, 1.21], "Al32": [8.39, 4.91, 8.9], "O64": [0.94, 7.75, 10.71], "O65": [2.9, 3.5, 10.87], "O71": [3.26, 3.62, 2.64], "O73": [9.46, 6.7, 1.15], "O85": [2.37, 5.32, 0.93], "O92": [0.97, 8.5, 8.21], "O97": [9.69, 4.29, 10.28], "Ag110": [0.28, 5.86, -0.13]}}, {"charge": "0", "unpaired_electrons": 0, "carriers": "on or beside the defect", "lowest_of_the_charges_tried_at_fermi_levels": "above 0.68 eV and below 1.50 eV", "formation_energy_in_r2scan_ev": 9.04, "bonds_of_the_added_Ag": "O at 1.92, O at 1.95, O at 2.06, O at 2.19, O at 2.48 Å", "other_minima": [{"uncorrected_energy_over_this_in_hse06_ev": 0.46, "unpaired_electrons": 2}], "unpaired_electrons_tried_in_either_method": [0, 2], "starts": {"HSE06": 2, "r²SCAN": 15}, "largest_force_ev_per_angstrom": 0.035, "relaxed_positions_of_atoms_that_moved_over_0.15_angstrom": {"Al1": [9.87, 7.88, 7.4], "Al3": [8.25, 6.13, 5.41], "Al5": [5.7, 5.84, 3.72], "Al7": [2.07, 7.48, 9.34], "Al8": [-0.08, 8.21, 1.22], "Al12": [8.26, 6.86, 2.76], "Al41": [2.95, 5.38, 2.63], "O48": [6.81, 5.9, 2.32], "O49": [10.21, 3.59, 4.83], "O56": [4.86, 5.64, 5.75], "O61": [0.72, 3.79, 2.09], "O64": [0.74, 7.49, 10.77], "O68": [8.46, 3.22, 8.51], "O73": [9.32, 6.69, 1.35], "O78": [4.93, 5.78, 0.12], "O83": [9.37, 6.34, 4.08], "O85": [2.58, 5.62, 0.97], "O91": [2.01, 5.7, 9.31], "O92": [0.93, 8.47, 8.44], "O97": [9.8, 4.31, 10.16], "O98": [0.62, 7.78, 5.89], "O107": [6.86, 6.92, 4.53], "Ag110": [0.63, 5.71, 1.01]}}, {"charge": "−1", "unpaired_electrons": 1, "carriers": "on or beside the defect", "lowest_of_the_charges_tried_at_fermi_levels": "above 1.50 eV and below 2.43 eV", "formation_energy_in_r2scan_ev": 9.92, "correction_included_in_hse06_ev": 0.06, "bonds_of_the_added_Ag": "O at 2.06, O at 2.08, O at 2.16, O at 2.34, O at 2.46 Å", "atoms_with_most_spin": [{"atom": "Ag110", "spin": 0.43}, {"atom": "O64", "spin": 0.3, "from_the_added_atom_angstrom": 2.1, "bonds": "Al at 1.75, Al at 1.83, Ag at 2.08 Å"}, {"atom": "O85", "spin": 0.12, "from_the_added_atom_angstrom": 2.1, "bonds": "Al at 1.69, Al at 1.83, Ag at 2.06 Å"}], "other_minima": [{"uncorrected_energy_over_this_in_hse06_ev": 0.16, "unpaired_electrons": 1}], "unpaired_electrons_tried_in_either_method": [1], "starts": {"HSE06": 2, "r²SCAN": 17}, "largest_force_ev_per_angstrom": 0.016, "relaxed_positions_of_atoms_that_moved_over_0.15_angstrom": {"Al5": [5.66, 5.83, 3.71], "Al7": [2.05, 7.52, 9.31], "Al12": [8.24, 6.9, 2.67], "O48": [6.78, 5.91, 2.32], "O49": [10.23, 3.59, 4.89], "O56": [4.86, 5.6, 5.77], "O61": [0.7, 3.63, 2.16], "O64": [0.71, 7.65, 10.55], "O68": [8.46, 3.22, 8.5], "O73": [9.22, 6.8, 1.25], "O78": [4.99, 5.78, 0.12], "O85": [2.62, 5.69, 0.95], "O87": [7.99, 8.64, 2.76], "O91": [2.03, 5.73, 9.28], "O92": [1.05, 8.5, 8.16], "O97": [9.79, 4.28, 10.16], "Ag110": [0.56, 5.69, 0.82]}}, {"charge": "−2", "unpaired_electrons": 0, "carriers": "on or beside the defect", "lowest_of_the_charges_tried_at_fermi_levels": "above 2.43 eV", "formation_energy_in_r2scan_ev": 11.7, "correction_included_in_hse06_ev": 0.51, "bonds_of_the_added_Ag": "O at 2.08, O at 2.17 Å", "other_minima": [{"uncorrected_energy_over_this_in_hse06_ev": 0.12, "unpaired_electrons": 0}], "unpaired_electrons_tried_in_either_method": [0, 2], "starts": {"HSE06": 2, "r²SCAN": 13}, "largest_force_ev_per_angstrom": 0.029, "relaxed_positions_of_atoms_that_moved_over_0.15_angstrom": {"Al1": [10.05, 7.75, 7.12], "Al5": [5.6, 5.93, 3.7], "Al8": [-0.94, 7.89, -0.21], "Al12": [8.21, 6.95, 2.5], "Al13": [10.16, 0.46, 0.77], "Al15": [7.27, 9.42, 1.18], "Al17": [3.38, 8.13, 3.64], "Al20": [1.18, 3.64, 3.95], "Al36": [8.18, 10.16, 9.43], "Al38": [6.32, 8.62, 5.05], "O45": [2.11, 9.92, 4.54], "O48": [6.74, 5.94, 2.3], "O52": [3.28, 9.27, 2.24], "O56": [4.93, 5.62, 5.81], "O57": [8.98, 9.43, 0.36], "O59": [8.3, 8.34, 9.07], "O64": [0.5, 8.02, 9.92], "O68": [8.44, 3.19, 8.49], "O69": [1.48, 7.91, 3.11], "O73": [8.89, 6.78, 0.9], "O78": [4.93, 5.8, 0.11], "O80": [6.8, 10.45, 10.47], "O81": [9.64, 9.58, 7.15], "O83": [9.31, 6.41, 3.82], "O85": [2.54, 5.71, 0.99], "O87": [7.97, 8.66, 2.68], "O91": [2.0, 5.82, 9.3], "O92": [1.3, 8.54, 7.74], "O97": [9.77, 4.27, 10.16], "O99": [5.03, 9.01, 3.95], "O105": [10.05, 0.01, 2.62], "O107": [6.78, 6.97, 4.55], "Ag110": [0.47, 5.95, 0.96]}}]}